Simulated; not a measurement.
{"formula": "AgGeSbO5", "space_group": "C2/c", "property": "elastic stiffness", "method": {"name": "r²SCAN, from the stresses under strains of about 1% with the atoms relaxed, at 0 K", "program": "dft", "known_error": "In our tests of r²SCAN on semiconductors and insulators without moments, the bulk modulus was typically 6% from the measured one (167 crystals), and the shear modulus 4%, mostly too high (57)."}, "notes": ["The constants are the independent ones, in Voigt's notation, with x along a and y in the plane of a and b.", "The first three moduli are a polycrystal's, as Hill's means of Reuss's and Voigt's bounds, and they give the sound speeds and the Debye temperature. The hydrostatic bulk modulus is a single crystal's, in the limit of zero pressure. The minimum conductivity is Cahill's estimate of what vibrations alone would carry in the same solid fully disordered, at high temperature, and isn't the crystal's.", "An elastically stable crystal can still have unstable vibrations.", "The values leave out spin–orbit coupling.", "The remaining notes are on the crystal's structure and ground state.", "r²SCAN puts Cu's and Ag's filled d levels too high, so such a compound's gap is typically 0.8 to 1.5 eV too narrow, and can close."], "caution": "Some of these results are doubtful; see the notes after them.", "structure": {"cell": {"a": 6.84, "b": 8.999, "c": 7.301, "beta": 115.1}, "sites": [["Ag", "4e", 0, 0.3361, 0.25], ["Ge", "4e", 0, 0.6876, 0.25], ["Sb", "4a", 0, 0, 0], ["O", "4e", 0, 0.0754, 0.25], ["O", "8f", 0.1061, 0.2003, 0.6164], ["O", "8f", 0.1964, 0.4319, 0.9195]], "relaxed_in": "r²SCAN", "starting_structure": "a calculated one from the Alexandria database"}, "values": {"bulk_modulus_GPa": 117, "shear_modulus_GPa": 43.1, "young_modulus_GPa": 115, "poisson_ratio": 0.34, "elastically_stable": true, "elastic_constants_GPa": {"C11": 139, "C12": 87.9, "C13": 75.7, "C22": 248, "C23": 94.3, "C33": 218, "C44": 20.0, "C55": 88.1, "C66": 48.4, "C15": 36.2, "C25": 18.4, "C35": -17.6, "C46": 17.0}, "density_g_per_cm3": 6.24, "hydrostatic_bulk_modulus_GPa": 110, "bulk_modulus_bounds_GPa": [110, 125], "shear_modulus_bounds_GPa": [31.8, 54.5], "universal_anisotropy_index": 3.7, "bulk_over_shear_modulus": 2.71, "young_moduli_along_x_y_z_GPa": [83.2, 180, 149], "linear_compressibilities_along_x_y_z_per_TPa": [5.98, 1.45, 1.69], "longitudinal_sound_speed_km_per_s": 5.29, "transverse_sound_speed_km_per_s": 2.63, "mean_sound_speed_km_per_s": 2.95, "debye_temperature_K": 376, "minimum_lattice_thermal_conductivity_W_per_m_K": 1.1}, "ground_state": {"method": "r²SCAN", "program": "dft", "energy_above_hull_meV_per_atom": 17, "magnetic_order": "none"}, "notes_on_the_results": {"notes": ["The crystal is so anisotropic that its polycrystal's shear modulus, and what follows from that, is only a rough guide."]}, "run_times": {"this_property": ["r²SCAN relaxation in a fixed cell for the elastic constants, 9 runs (16 atoms, 294 k-points): from 13 s (2 steps) to 60 s (6 steps) on 16 vCPUs (AMD EPYC), summing to 6.0 min.", "r²SCAN single point for the elastic constants (16 atoms, 294 k-points): 12 s on 16 vCPUs (AMD EPYC).", "Together these used 98 vCPU-minutes."]}}